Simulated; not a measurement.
{"formula": "Na3ScBr6", "space_group": "P-31c", "property": "phonon spectrum", "method": {"name": "harmonic phonons by finite displacements in r²SCAN+rVV10", "program": "The DFT code for the forces and phonopy 4.13 for the interpolation, with our own scripts for the force constants and sums", "known_error": "In our tests of r²SCAN on insulators without moments, the highest optical frequency at Γ, without any longitudinal shift, was typically 1.3% from the measured one (91 crystals) and the entropy at 298 K 1.2% (62), with nine in ten within about 6 and 4%, but one soft polar mode was 30% too low."}, "notes": ["The force constants are from frozen waves at 4 distinct wavevectors, on a superlattice that is at least 14 Å across.", "The LO–TO splitting is from Born charges and ε∞ found by perturbation theory with r²SCAN.", "The sums over the modes are given whether or not the crystal survives to each temperature, and leave out anharmonicity and thermal expansion.", "An instability between the calculated wavevectors could be missed, as could a weak one to a uniform strain.", "The Debye temperature is that of a Debye spectrum with the same mean frequency, and can lie far from the usual one, which rests on the sound waves.", "The dispersion's lines are in the reciprocal axes of the conventional cell, and run from Γ up to the wave that doubles the primitive cell. A point with * is interpolated, which is least sure for the lowest branches, and can make a real mode imaginary. At ζ = 0 the longitudinal modes have their shift for that direction.", "The remaining notes are on the crystal's structure and ground state.", "The gap of a halide in r²SCAN+rVV10 is typically 25 to 35% too narrow, by our tests."], "values": {"has_imaginary_modes": false, "highest_frequency_cm-1": 292, "optical_frequencies_at_gamma_cm-1": [31, 35, 35, 41, 41, 46, 58, 58, 63, 68, 73, 77, 77, 77, 77, 89, 89, 90, 90, 95, 95, 96, 96, 101, 101, 103, 117, 125, 125, 128, 128, 141, 141, 148, 153, 153, 154, 157, 157, 158, 160, 160, 162, 164, 164, 170, 170, 171, 171, 173, 192, 233, 233, 235, 235, 260, 292], "frequencies_at_zone_boundary_cm-1": {"A": [20, 20, 20, 20, 31, 31, 51, 51, 52, 52, 52, 52, 68, 68, 77, 77, 77, 77, 90, 90, 90, 90, 96, 96, 96, 96, 101, 101, 113, 113, 125, 125, 125, 125, 139, 139, 155, 155, 155, 155, 156, 156, 163, 163, 163, 163, 167, 167, 170, 170, 170, 170, 190, 190, 234, 234, 234, 234, 292, 292], "M": [25, 26, 32, 34, 35, 37, 47, 48, 52, 52, 57, 62, 63, 63, 66, 68, 77, 79, 79, 82, 83, 88, 98, 98, 98, 103, 104, 109, 112, 114, 121, 127, 132, 133, 139, 143, 147, 148, 153, 153, 156, 157, 158, 161, 161, 162, 163, 166, 169, 170, 170, 174, 187, 190, 237, 250, 252, 254, 258, 269], "L": [25, 25, 31, 31, 40, 40, 44, 44, 52, 52, 57, 57, 66, 66, 70, 70, 78, 78, 83, 83, 85, 85, 92, 92, 104, 104, 106, 106, 113, 113, 127, 127, 129, 129, 143, 143, 149, 149, 152, 152, 156, 156, 159, 159, 160, 160, 165, 165, 169, 169, 171, 171, 192, 192, 243, 243, 249, 249, 266, 266]}, "dispersion_cm-1": {"(ζ, 0, 0)": {"ζ = 0": [0, 0, 0, 31, 35, 35, 41, 42, 46, 58, 58, 63, 68, 73, 77, 77, 77, 77, 89, 89, 91, 91, 95, 95, 96, 96, 101, 101, 103, 117, 125, 125, 128, 128, 141, 141, 148, 153, 154, 156, 157, 158, 160, 160, 160, 162, 164, 164, 170, 171, 171, 173, 184, 192, 233, 235, 235, 260, 277, 292], "ζ = 1/4*": [16, 21, 29, 33, 34, 39, 42, 46, 46, 57, 58, 60, 63, 64, 72, 76, 77, 79, 83, 85, 86, 90, 95, 95, 97, 100, 103, 106, 110, 111, 124, 124, 132, 132, 138, 143, 147, 152, 153, 154, 156, 158, 159, 160, 161, 162, 164, 165, 169, 170, 171, 174, 186, 190, 234, 244, 246, 255, 273, 276], "ζ = 1/2": [25, 26, 32, 34, 35, 37, 47, 48, 52, 52, 57, 62, 63, 63, 66, 68, 77, 79, 79, 82, 83, 88, 98, 98, 98, 103, 104, 109, 112, 114, 121, 127, 132, 133, 139, 143, 147, 148, 153, 153, 156, 157, 158, 161, 161, 162, 163, 166, 169, 170, 170, 174, 187, 190, 237, 250, 252, 254, 258, 269]}, "(ζ, ζ, 0)": {"ζ = 0": [0, 0, 0, 31, 35, 35, 41, 42, 46, 58, 58, 63, 68, 73, 77, 77, 77, 77, 89, 89, 91, 91, 95, 95, 96, 96, 101, 101, 103, 117, 125, 125, 128, 128, 141, 141, 148, 153, 154, 156, 157, 158, 160, 160, 160, 162, 164, 164, 170, 171, 171, 173, 184, 192, 233, 235, 235, 260, 277, 292], "ζ = 1/3*": [28, 28, 36, 37, 37, 38, 43, 46, 46, 55, 58, 58, 59, 62, 62, 72, 76, 76, 83, 83, 83, 88, 94, 94, 99, 106, 106, 109, 116, 116, 120, 131, 131, 133, 141, 141, 147, 147, 150, 155, 157, 157, 157, 160, 161, 161, 167, 167, 168, 169, 171, 171, 186, 186, 240, 253, 253, 256, 256, 265], "ζ = 1/2": [25, 26, 32, 34, 35, 37, 47, 48, 52, 52, 57, 62, 63, 63, 66, 68, 77, 79, 79, 82, 83, 88, 98, 98, 98, 103, 104, 109, 112, 114, 121, 127, 132, 133, 139, 143, 147, 148, 153, 153, 156, 157, 158, 161, 161, 162, 163, 166, 169, 170, 170, 174, 187, 190, 237, 250, 252, 254, 258, 269]}, "(0, 0, ζ)": {"ζ = 0": [0, 0, 0, 31, 35, 35, 41, 41, 48, 58, 58, 63, 68, 73, 77, 77, 77, 77, 89, 89, 90, 90, 95, 95, 96, 96, 101, 101, 105, 117, 125, 125, 128, 128, 141, 141, 153, 153, 153, 157, 157, 158, 160, 160, 162, 164, 164, 170, 170, 171, 171, 173, 188, 192, 233, 233, 235, 235, 291, 292], "ζ = 1/4*": [10, 10, 19, 29, 29, 31, 46, 46, 47, 56, 56, 62, 65, 72, 76, 76, 77, 77, 89, 89, 90, 90, 95, 95, 96, 96, 99, 104, 107, 116, 125, 125, 127, 127, 140, 140, 154, 154, 154, 157, 157, 157, 161, 161, 163, 164, 164, 170, 170, 171, 171, 171, 189, 191, 233, 233, 235, 235, 291, 292], "ζ = 1/2": [20, 20, 20, 20, 31, 31, 51, 51, 52, 52, 52, 52, 68, 68, 77, 77, 77, 77, 90, 90, 90, 90, 96, 96, 96, 96, 101, 101, 113, 113, 125, 125, 125, 125, 139, 139, 155, 155, 155, 155, 156, 156, 163, 163, 163, 163, 167, 167, 170, 170, 170, 170, 190, 190, 234, 234, 234, 234, 292, 292]}}, "density_of_states": {"bin_width_cm-1": 20, "percent_of_modes": [1, 9, 10, 10, 11, 9, 8, 15, 14, 3, 0, 2, 5, 3, 0]}, "mean_frequency_cm-1": 123, "mean_frequency_by_element_cm-1": {"Na": 147, "Sc": 213, "Br": 95}, "debye_temperature_of_the_mean_frequency_K": 235, "widest_gap_cm-1": 41, "branch_groups": [{"branches": 52, "range_cm-1": [0, 174], "kinetic_energy_percent": {"Br": 66, "Na": 31}}, {"branches": 2, "range_cm-1": [184, 192], "kinetic_energy_percent": {"Na": 62, "Br": 37}}, {"branches": 6, "range_cm-1": [233, 292], "kinetic_energy_percent": {"Sc": 76, "Br": 16}}], "zero_point_energy_meV_per_atom": 22.8, "vibrational_free_energy_meV_per_atom": {"50 K": 21, "100 K": 14, "200 K": -13, "298 K": -52, "600 K": -215, "1000 K": -491}, "vibrational_entropy_J_per_K_mol_atoms": {"50 K": 7.8, "100 K": 18.4, "200 K": 33.2, "298 K": 42.6, "600 K": 59.7, "1000 K": 72.4}, "isochoric_heat_capacity_J_per_K_mol_atoms": {"50 K": 11.4, "100 K": 18.9, "200 K": 23.1, "298 K": 24.1, "600 K": 24.7, "1000 K": 24.9}, "isochoric_specific_heat_at_298_K_J_per_g_K": 0.405, "mean_on_site_force_constant_N_per_m": {"Na": 32, "Sc": 136, "Br": 55}, "rms_displacement_along_one_axis_at_298_K_Å": {"Na": 0.179, "Sc": 0.146, "Br": 0.173}, "rms_displacement_along_one_axis_at_0_K_Å": {"Na": 0.077, "Sc": 0.052, "Br": 0.056}, "rms_displacement_by_axis_at_298_K_Å": {"Na": {"c": 0.183, "perpendicular to c": 0.177}, "Sc": {"c": 0.145, "perpendicular to c": 0.147}, "Br": {"c": 0.172, "perpendicular to c": 0.173}}}, "structure": {"cell": {"a": 7.182, "c": 12.99}, "sites": [["Na", "2a", 0, 0, 0.25], ["Na", "4f", "1/3", "2/3", 0.5343], ["Sc", "2c", "1/3", "2/3", 0.25], ["Br", "12i", 0.0426, 0.3612, 0.129]], "relaxed_in": "r²SCAN+rVV10", "starting_structure": "a measured one from the Crystallography Open Database"}, "ground_state": {"method": "r²SCAN+rVV10", "program": "dft", "energy_above_hull_meV_per_atom": 13, "magnetic_order": "none"}, "notes_on_the_results": {"notes": ["The optical frequencies at Γ are without the shift of the longitudinal modes, which takes none above the highest.", "The zone's boundary is listed only where a wave doubles the cell. The softest mode there has 82% of its kinetic energy on Br, and moves the atoms mostly perpendicular to c."]}, "run_times": {"this_property": ["r²SCAN+rVV10 single point (20 atoms, 24 k-points): 15 s on 4 vCPUs (AMD EPYC).", "r²SCAN+rVV10 single point, 48 runs: from 7 s (20 atoms, 24 k-points) to 27 s (40 atoms, 12 k-points) on 16 vCPUs (AMD EPYC), summing to 13 min.", "r²SCAN DFPT permittivity and Born charges with their ground state (20 atoms, 32 k-points, further k-points of its own for the field's response): 15 s on 16 vCPUs (AMD EPYC).", "phonopy, phonon spectrum and thermal properties from given force constants (20 atoms): 4 s on 4 vCPUs (AMD EPYC).", "phonopy, phonon density of states from given force constants (20 atoms): 2 s on 4 vCPUs (AMD EPYC).", "phonopy, phonon dispersion from given force constants (20 atoms): 2 s on 4 vCPUs (AMD EPYC).", "Together these used 3.6 vCPU-hours."]}}